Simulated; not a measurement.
{"formula": "NbIrAuZn", "space_group": "P4mm", "property": "Mössbauer parameters", "of": {"nucleus": "197Au"}, "method": {"name": "r²SCAN", "program": "dft", "known_error": "Those of linear gold(I) were 11 to 38% too small, and those of square-planar gold(III) up to 1.9 mm/s off, most of all where the measured one is near zero."}, "notes": ["Spin–orbit coupling is left out, which can move the gradients at and beside Ir and Au. In our tests it moved some heavy elements' by next to nothing, and Bi's in Bi₂Se₃ by over half.", "The line was fitted to shifts from −1.47 to +2.45 mm/s, so one outside that range may be further off."], "values": {"sites": {"Au": {"isomer_shift_mm_per_s": null, "quadrupole_splitting_mm_per_s": -0.77, "Vzz_1e21_V_per_m2": -7.23, "asymmetry": 0, "Vzz_axis": "along c"}}}, "structure": {"cell": {"a": 2.919, "c": 7.333}, "sites": [["Nb", "1a", 0, 0, 0], ["Ir", "1b", 0.5, 0.5, 0.2423], ["Au", "1b", 0.5, 0.5, 0.712], ["Zn", "1a", 0, 0, 0.464]], "relaxed_in": "r²SCAN", "starting_structure": "a calculated one from the Alexandria database"}, "ground_state": {"method": "r²SCAN", "program": "dft", "energy_above_hull_meV_per_atom": 36, "magnetic_order": "none"}, "notes_on_the_results": {"notes": ["The parameters are for atoms at rest. Velocities are for the γ ray of 77.3 keV. The splitting has the sign of eQVzz, for the ground level's tabulated quadrupole moment Q of +547 mb (Stone, IAEA, INDC(NDS)-0833, 2021).", "At Au the isomer shift comes out as +3.15 mm/s.", "By Löwdin's projections in the DFT code, Au's d orbitals hold 9.67 electrons, and dxy + dx²−y² − (dxz + dyz)/2 − dz² is +0.02, with z along the axis of Vzz. These counts move charge from anions to cations, so they compare only between sites with like neighbours, and to about 0.03 electron. A positive imbalance makes Vzz more positive, but uneven p orbitals, which aren't counted, often outweigh it.", "The isomer shift is against a source in Pt, from the density at the nucleus by a straight line that is fitted to the measured shifts of 12 sites. It misses those by nearly a fifth of their range, so the shift isn't given as a value."]}, "run_times": {"this_property": ["r²SCAN single point with electric field gradients (4 atoms, 15,884 k-points): 86 s on 4 vCPUs (Intel Xeon).", "r²SCAN single point with electric field gradients on a coarser k-mesh as a check (4 atoms, 6,272 k-points): 67 s on 4 vCPUs (Intel Xeon).", "r²SCAN single point (4 atoms, 3,380 k-points): 32 s on 4 vCPUs (AMD EPYC).", "Together these used 12 vCPU-minutes."]}}